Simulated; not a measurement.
{"formula": "Ba3Ta4O12", "space_group": "Im-3m", "property": "electric field gradients and quadrupole couplings", "method": {"name": "r²SCAN", "program": "dft", "known_error": "In our tests on 74 crystals, 83 quadrupole couplings of various elements lay typically 10% from the measured ones, and within 25% four times in five, though small ones can be far off."}, "notes": ["The gradients are for atoms at rest. Vzz is the tensor's principal value of largest size. A coupling is the size of eQVzz/h, for the isotope's tabulated quadrupole moment Q (Stone, IAEA, INDC(NDS)-0833, 2021).", "Spin–orbit coupling is left out, which can move the gradients at and beside Ta. In our tests it moved some heavy elements' by next to nothing, and Bi's in Bi₂Se₃ by over half."], "caution": "Some of these results are doubtful; see the notes after them.", "structure": {"cell": {"a": 8.09}, "sites": [["Ba", "6b", 0, 0.5, 0.5], ["Ta", "8c", 0.25, 0.25, 0.25], ["O", "24h", 0, 0.2538, 0.2538]], "relaxed_in": "r²SCAN", "starting_structure": "a calculated one from the Alexandria database"}, "values": {"sites": {"Ba": {"Vzz_1e21_V_per_m2": 0.54, "asymmetry": 0.0, "isotope": "137Ba", "quadrupole_coupling_size_MHz": 3.11, "highest_NQR_line_MHz": 1.55}, "Ta": {"Vzz_1e21_V_per_m2": 7.01, "asymmetry": 0.0, "isotope": "181Ta", "quadrupole_coupling_size_MHz": 537, "highest_NQR_line_MHz": 115}, "O": {"Vzz_1e21_V_per_m2": 2.04, "asymmetry": 0.6, "Vzz_axis": "along ⟨100⟩ (towards a neighbouring Ta)", "isotope": "17O", "quadrupole_coupling_size_MHz": 1.27, "highest_NQR_line_MHz": 0.358}}}, "ground_state": {"method": "r²SCAN", "program": "dft", "energy_above_hull_meV_per_atom": 26, "magnetic_order": "none"}, "notes_on_the_results": {"notes": ["By Löwdin's projections, O's p orbital along the axis of Vzz holds 1.62 electrons, and the two across it 1.67 each on average. These counts move charge from anions to cations, so they compare only between sites with like neighbours, and to about 0.03 electron. In our tests an imbalance of under 0.2 electron followed the gradient poorly.", "At Ba and Ta, a coarser mesh of k-points may change the gradient by up to a quarter, or by 0.04 × 10²¹ V/m² where it is small."]}, "run_times": {"this_property": ["r²SCAN single point with electric field gradients (19 atoms, 9×9×9 k-mesh): 6 s on 16 vCPUs (AMD EPYC).", "r²SCAN single point with electric field gradients (19 atoms, 7×7×7 k-mesh): 10 s on 4 vCPUs (AMD EPYC).", "r²SCAN single point (19 atoms, 7×7×7 k-mesh): 17 s on 4 vCPUs (AMD EPYC).", "Together these used 3.4 vCPU-minutes."]}}